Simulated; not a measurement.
{"defect": "interstitial H", "place": "0.1 Å into the amorphous SiO₂ from interface 1, GaN(1-100) under SiO₂", "stack": "SiO₂ on GaN(1-100)", "series": ["interstitial H in a stack of SiO₂ on GaN(1-100), by its depth at interface 1, GaN(1-100) under SiO₂"], "model": "The clean cell has 269 atoms and is 12.7 × 10.4 Å in the plane. It repeats 13 Å of GaN and 12 Å of amorphous SiO₂, with no vacuum. In the plane the GaN has r²SCAN's lattice constant (a = 3.184 Å). The film is one small, fully bonded network of about 2.2 g/cm³, which stands in for the glass. Each face has seven Ga–O and seven N–Si bonds to the film. The cell is one of 48 networks that were annealed by switching bonds under a model of springs, with four H atoms on chosen sorts of site. The learned potential PET-MAD relaxed the lowest, and r²SCAN chose among eight for a low energy, a clean gap, a small field in the channel and a usual density. The cell was aged until 47 anneals and pushes with PET-MAD proposed nothing that r²SCAN put 0.01 eV lower. r²SCAN then relaxed its atoms and its period. A real interface has many local structures, and this is only one.", "method": "Plane-wave PAW DFT in our DFT code, with waves that fade out about a cutoff of 510 eV and end at 561, the one k-point (¼, ¼, ¼) and 0.01 eV of Gaussian smearing. The meta-GGA r²SCAN and the screened hybrid HSE06 each relaxed all the atoms, at a fixed lattice. The learned potential PET-MAD, which knows no charge, relaxed 66 starts near this site and proposed 18 forms. Rough neutral single points, and then the relaxed states' orbitals, suggested which charges could be stable with the Fermi level between about -0.9 and 4.8 eV on HSE06's scale below. No charge past ±4 was tried, nor past ±2 in a cell that differs from the clean one only by an O atom or an added H. r²SCAN relaxed the likeliest forms, and some that were built by rule, with the charge +1, 0 or −1. In each charge that it held, it also relaxed any new form among the lowest two that another learned potential found from those forms and 32 or more distortions. That search had two rounds, whose starts and forms are counted together, repeats included. The second had more and other distortions, and handed up to twice as many forms to r²SCAN. HSE06 relaxed the lowest of them and further starts, with the charge +1, 0 or −1. Each charge's lowest state was then solved again, in every functional, with a free spin and a search for lower electronic states. A charge counts only if it stays at the defect. Its periodic images are removed by this study's own solution of Komsa and Pasquarello's model, with a Gaussian charge and a fitted dipole between layers of calculated permittivity, lined up at the far atoms. As a check, HSE06 relaxed each state again in a cell of twice the area, without that search. A layer's band edges are calculated apart, in the same functional on a k-mesh, and lined up by the potential at its inner atoms. They are the bulk material's, and lack a thin layer's confinement, though a monolayer's are those of the lone sheet. A crystal's have r²SCAN's shift from spin–orbit coupling, which nothing else has, and a glass's lie in the tails of its bands. No energy has vibrations or temperature.", "known_errors": "Against 10 measured levels of dangling bonds at Si and SiC under SiO₂, HSE06 was 0.58 eV off on average (28% of the gap). That failed our check, as it did no better between like cases than predicting no change. On Si its +1/0 levels were on average 0.31 eV too low (28%), and its 0/−1 levels 0.13 eV too high (12%). On SiC those of a C adatom over a second-layer C, which may not be the measured centre, were 2.01 eV too high (62%). On the hollow site, which was tried afterwards, its +1/0 level was 0.43 eV too low (13%), and its 0/−1 level 0.92 eV too high (28%). Against 46 measured levels of main-group defects in bulk crystals, placed in the middle of such stacks' channels, HSE06 gave a value for 43, and was 0.13 eV off on average (7% of the gap). That missed our marks, but beat predicting no change between like cases. Against 24 measured levels of transition metals placed likewise, HSE06 was 0.18 eV off on average (13% of the gap). That passed our check. Against 9 measured levels in insulators, which are less surely assigned, HSE06 gave a value for 7, and was 0.54 eV off on average (8% of the insulator's calculated gap), mostly too low. That missed our marks, but beat predicting no change between like cases. Against 36 measured valence offsets at insulators, HSE06 was 0.73 eV off on average (36% of their size), mostly too low. That missed our marks, but beat predicting no change between like cases. HSE06's isotropic hyperfine couplings were a median of 22% from 9 measured ones. That missed our marks, but beat predicting no change between like cases. A 4×4 k-mesh moved r²SCAN's formation energies of seven defects by up to 0.03 eV (about 1%) in a stack on Si that is 12 Å wide, and a Si vacancy's by 0.18 eV (about 5%) in one of 11 Å. The search for forms had one round unless the method says two, and it can miss a lower one, above all in a glass. After one round, a harder search put some charge over 0.1 eV lower in r²SCAN in 18 of 70 random defects, by 0.55 eV on average (19% of those formation energies) and up to 1.3. After two, a third round did so in 8 of 50 others, by 0.47 eV on average (23% of those formation energies) and up to 1.0. A state with fewer than two unpaired electrons had our DFT code's light search for lower electronic states, and its standard one lowered none of 180 such states. In 139 defects, VASP's r²SCAN levels on the same structures differed by 0.02 eV on average (0.8% of the first layer's HSE06 gap).", "notes": ["In HSE06's charge 0 the H is no atom or hydride, but still a proton on an anion, and each electron beyond charge +1 lies on the stack's own atoms beside it.", "The defect may have further levels in its own layer's wider gap, since a charge whose orbital lies in the bands of GaN can't be kept on it here.", "In charge +1 it lies 1.6 Å into the amorphous SiO₂ from interface 1, GaN(1-100) under SiO₂.", "At a level outside the gap of GaN, one of the two charges would in time give its carrier to those bands. It stays at the defect here, since this thin cell's gap is wider or its own atoms hold it."], "conventions": "Edges, levels and orbitals count from each functional's own valence edge of GaN, where that layer comes nearest to the defect. A formation energy has the Fermi level there, and exchanges atoms with H₂ molecules. Atoms keep their numbers in the clean stack. The near atoms' places count from the defect's centre, with z across the layers. Each is at its periodic image nearest that, so a bond may cross the cell's edge. An IAO charge is an atom's charge in our DFT code's intrinsic atomic orbitals. A distortion includes any shift of whole layers against each other, which so small a cell can exaggerate.", "band_edges_eV": {"HSE06": {"GaN": {"valence": 0.0, "conduction": 3.21}, "amorphous SiO₂": {"valence": -0.9, "conduction": 6.58}}, "HISS": {"GaN": {"valence": 0.0, "conduction": 4.06}, "amorphous SiO₂": {"valence": -1.16, "conduction": 7.39}}, "TASK": {"GaN": {"valence": 0.0, "conduction": 3.11}, "amorphous SiO₂": {"valence": -0.75, "conduction": 7.75}}, "r²SCAN": {"GaN": {"valence": 0.0, "conduction": 2.36}, "amorphous SiO₂": {"valence": -0.62, "conduction": 5.75}}, "G₀W₀ from HSE06, in the bulk crystal, on HSE06's scale, with no like correction to the defect's levels": {"known_error": "G₀W₀'s edges aren't shown to be better than the hybrids'. It has no vertex terms or vibrations, its gap of Si is 1.41 eV, or 26% over the 1.12 measured at room temperature, and a start from r²SCAN made seven crystals' gaps 6 to 15% narrower.", "GaN": {"valence": -0.8, "conduction": 3.11}}}, "lowest held charges as the Fermi level rises through the gap of GaN": {"HSE06": ["+1", "−1"], "HISS": ["+1", "−1"], "TASK": ["+1", "−1"], "r²SCAN": ["+1", "−1"]}, "charge_transition_levels": [{"charges": "+1/0", "eV": {"HSE06": 3.47, "HISS": 3.71, "TASK": 2.99, "r²SCAN": 2.82}, "against GaN": {"over the conduction edge": ["HSE06", "r²SCAN"], "in the gap": ["HISS", "TASK"]}, "in_HSE06": {"both_charges_can_be_the_lowest": false, "mass_weighted_distortion_angstrom_root_u": 10.5, "note": "The two charges differ in their bonds, so the distortion and any relaxation energy include that rebonding, which may have a barrier.", "from the edges of GaN, eV": {"over_valence": 3.47, "under_conduction": -0.26}, "from the edges of amorphous SiO₂, eV": {"over_valence": 4.37, "under_conduction": 3.1}, "at the fixed atoms of charge 0": {"vertical_level_eV": 0.46, "relaxation_energy_eV": 3.01}, "eV in a cell of twice the area": 3.46}}, {"charges": "+1/−1", "eV": {"HSE06": 2.97, "HISS": 3.26, "TASK": 2.45, "r²SCAN": 2.34}, "against GaN": {"in the gap": ["HSE06", "HISS", "TASK", "r²SCAN"]}, "in_HSE06": {"both_charges_can_be_the_lowest": true, "mass_weighted_distortion_angstrom_root_u": 11.6, "note": "The two charges differ in their bonds, so the distortion and any relaxation energy include that rebonding, which may have a barrier.", "from the edges of GaN, eV": {"over_valence": 2.97, "under_conduction": 0.24}, "from the edges of amorphous SiO₂, eV": {"over_valence": 3.87, "under_conduction": 3.61}, "eV in a cell of twice the area": 2.96}}, {"charges": "0/−1", "eV": {"HSE06": 2.47, "HISS": 2.81, "TASK": 1.92, "r²SCAN": 1.87}, "against GaN": {"in the gap": ["HSE06", "HISS", "TASK", "r²SCAN"]}, "in_HSE06": {"both_charges_can_be_the_lowest": false, "mass_weighted_distortion_angstrom_root_u": 2.9, "note": "The two charges differ in their bonds, so the distortion and any relaxation energy include that rebonding, which may have a barrier.", "from the edges of GaN, eV": {"over_valence": 2.47, "under_conduction": 0.74}, "from the edges of amorphous SiO₂, eV": {"over_valence": 3.36, "under_conduction": 4.11}, "at the fixed atoms of charge −1": {"vertical_level_eV": 1.05, "relaxation_energy_eV": 1.41}, "eV in a cell of twice the area": 2.46}}], "U = E(q+1) + E(q−1) − 2E(q), in eV, by q": {"0": {"HSE06": -1.01, "HISS": -0.9, "TASK": -1.07, "r²SCAN": -0.94}}, "charge_states": [{"charge": "+1", "formation_energy_eV": {"HSE06": -2.66, "HISS": -3.09, "r²SCAN": -2.0}, "in_HSE06": {"net_spin_moment_mu_B": 0, "atoms": [{"atom": "H270", "bonds_angstrom": {"O260": 1.007}, "iao_charge": 0.41}], "new_bonds_angstrom": {"O260–H270": 1.01}, "largest_move_of_a_host_atom_angstrom": {"within 5 Å": 0.15, "beyond": 0.1}, "included_correction_for_periodic_images_eV": 0.15, "near_atoms_angstrom": {"N155": [0.11, -0.19, -0.38], "Si169": [0.65, -0.06, 1.37], "Ga131": [-1.61, 0.49, -1.51], "Ga153": [-0.01, -2.09, -0.93], "Ga137": [1.6, 0.5, -1.66], "O258": [-0.08, -1.22, 2.31], "O222": [0.61, 1.34, 2.19], "O221": [2.23, -0.44, 1.47], "H161": [-0.09, 2.83, 0.72], "H270": [-0.17, -2.51, 1.5], "O260": [-0.14, -3.09, 0.68], "Ga149": [-0.03, 3.07, -0.79], "N148": [-3.24, -0.21, -0.6], "N139": [1.53, 2.43, -1.76], "N132": [-1.61, 2.41, -1.73], "N156": [3.25, -0.2, -0.87], "Si182": [3.39, 0.44, 0.77]}}, "change of HSE06's formation energy in a cell of twice the area, eV": 0.0, "higher_forms_without_the_electronic_search": {"r²SCAN": [{"eV_higher": 0.26, "net_spin_moment_mu_B": 0, "new_bonds_angstrom": {"O227–H270": 1.02}}, {"eV_higher": 0.36, "net_spin_moment_mu_B": 0, "new_bonds_angstrom": {"O266–H270": 1.0}}, {"eV_higher": 0.87, "net_spin_moment_mu_B": 0, "new_bonds_angstrom": {"O208–H270": 1.01}}, {"eV_higher": 0.9, "net_spin_moment_mu_B": 0, "new_bonds_angstrom": {"N155–H270": 1.02, "Si169–O235": 1.8}, "broken_bonds_angstrom": {"N155–Si169": 3.72}}]}}, {"charge": "0", "formation_energy_eV": {"HSE06": 0.81, "HISS": 0.62, "r²SCAN": 0.81}, "in_HSE06": {"net_spin_moment_mu_B": 1, "atoms": [{"atom": "H270", "bonds_angstrom": {"N155": 1.043}, "iao_charge": 0.24}, {"atom": "Si169", "bonds_angstrom": {"O258": 1.602, "O221": 1.611, "O222": 1.617}, "bond_angles_degrees": [105.5, 108.7, 116.4], "iao_charge": 1.43, "iao_charge_in_the_clean_stack": 1.72}, {"atom": "N155", "bonds_angstrom": {"H270": 1.043, "Ga153": 1.931, "Ga131": 1.932, "Ga137": 1.946}, "bond_angles_degrees": [105.2, 105.4, 106.9, 111.3, 112.6, 114.6], "iao_charge": -0.83, "iao_charge_in_the_clean_stack": -0.88}], "new_bonds_angstrom": {"N155–H270": 1.04}, "broken_bonds_angstrom": {"N155–Si169": 3.12}, "largest_move_of_a_host_atom_angstrom": {"within 5 Å": 0.65, "beyond": 0.48}, "hirshfeld_spins": {"Si169": 0.51, "N155": 0.1, "H270": 0.09, "O221": 0.08}, "hyperfine_couplings_MHz": [{"atom": "Si169", "isotope": "Si-29", "isotropic": -882.5, "principal_values": [-993.8, -827.0, -826.6]}, {"atom": "O258", "isotope": "O-17", "isotropic": -71.9, "principal_values": [-89.0, -63.8, -63.0]}, {"atom": "O222", "isotope": "O-17", "isotropic": -72.5, "principal_values": [-86.6, -65.9, -65.1]}, {"atom": "H270", "isotope": "H-1", "isotropic": -44.1, "principal_values": [-78.0, -74.8, 20.6]}], "localised_orbitals": [{"eV": 1.22, "spin": "up", "filling": 1.0, "share_on_the_near_atoms": 0.93, "largest_shares": {"Si169": 0.36, "H270": 0.21, "O221": 0.09, "N155": 0.09}}], "included_correction_for_periodic_images_eV": 0.0, "near_atoms_angstrom": {"H270": [0.0, 0.0, 0.0], "N155": [-0.03, -0.27, -1.01], "Si169": [0.92, -0.01, 1.95], "Ga153": [-0.05, -2.2, -1.02], "Ga137": [1.59, 0.47, -1.79], "Ga131": [-1.67, 0.46, -1.73], "H161": [-0.06, 2.56, 0.66], "O221": [2.44, -0.45, 1.67], "O258": [0.19, -1.15, 2.8], "O260": [-0.14, -3.03, 0.57], "Ga149": [-0.05, 3.02, -0.81], "O222": [1.02, 1.45, 2.64], "N148": [-3.23, -0.24, -0.65], "N156": [3.21, -0.23, -0.87], "N139": [1.54, 2.41, -1.81], "N132": [-1.64, 2.39, -1.8], "Si182": [3.44, 0.43, 0.77]}}, "change of HSE06's formation energy in a cell of twice the area, eV": -0.01, "higher_forms_without_the_electronic_search": {"r²SCAN": [{"eV_higher": 1.78, "net_spin_moment_mu_B": 1}]}}, {"charge": "−1", "formation_energy_eV": {"HSE06": 3.28, "HISS": 3.43, "r²SCAN": 2.69}, "in_HSE06": {"net_spin_moment_mu_B": 0, "atoms": [{"atom": "H270", "bonds_angstrom": {"Si169": 1.438}, "iao_charge": -0.15}, {"atom": "N155", "bonds_angstrom": {"Ga153": 1.837, "Ga131": 1.84, "Ga137": 1.842}, "bond_angles_degrees": [113.4, 116.2, 117.1], "iao_charge": -0.94, "iao_charge_in_the_clean_stack": -0.88}, {"atom": "Si169", "bonds_angstrom": {"H270": 1.438, "O258": 1.612, "O221": 1.613, "O222": 1.628}, "bond_angles_degrees": [102.3, 104.7, 106.5, 108.6, 115.2, 119.9], "iao_charge": 1.55, "iao_charge_in_the_clean_stack": 1.72}], "new_bonds_angstrom": {"Si169–H270": 1.44}, "broken_bonds_angstrom": {"N155–Si169": 3.19}, "largest_move_of_a_host_atom_angstrom": {"within 5 Å": 0.74, "beyond": 0.56}, "localised_orbitals": [{"eV": 1.4, "spin": "both", "filling": 1.0, "share_on_the_near_atoms": 0.81, "largest_shares": {"N155": 0.59}}], "included_correction_for_periodic_images_eV": 0.09, "near_atoms_angstrom": {"H270": [-0.25, 0.34, 0.99], "N155": [-0.01, -0.3, -1.14], "Si169": [0.79, 0.03, 1.94], "Ga153": [-0.05, -2.13, -1.02], "Ga131": [-1.61, 0.43, -1.7], "Ga137": [1.53, 0.44, -1.81], "O221": [2.23, -0.46, 1.42], "H161": [-0.04, 2.64, 0.67], "O260": [-0.15, -3.03, 0.55], "Ga149": [-0.04, 3.0, -0.82], "O258": [0.27, -1.17, 2.88], "O222": [1.14, 1.41, 2.71], "N148": [-3.24, -0.25, -0.65], "N156": [3.22, -0.23, -0.95], "N139": [1.54, 2.4, -1.84], "N132": [-1.64, 2.38, -1.8], "Si182": [3.36, 0.41, 0.68]}}, "change of HSE06's formation energy in a cell of twice the area, eV": -0.02, "higher_forms_without_the_electronic_search": {"r²SCAN": [{"eV_higher": 1.04, "net_spin_moment_mu_B": 0, "new_bonds_angstrom": {"Si172–H270": 1.47}, "broken_bonds_angstrom": {"N151–Si172": 2.99}}, {"eV_higher": 1.13, "net_spin_moment_mu_B": 0, "new_bonds_angstrom": {"Ga131–Ga153": 2.61, "O260–H270": 0.99}, "broken_bonds_angstrom": {"Ga131–N155": 2.86}}, {"eV_higher": 1.6, "net_spin_moment_mu_B": 0, "new_bonds_angstrom": {"Ga147–H270": 1.83, "Ga159–H270": 1.69}}, {"eV_higher": 2.13, "net_spin_moment_mu_B": 0, "new_bonds_angstrom": {"Si167–H270": 1.45}}, {"eV_higher": 2.17, "net_spin_moment_mu_B": 0, "new_bonds_angstrom": {"Si168–H270": 1.5}}, {"eV_higher": 2.93, "net_spin_moment_mu_B": 0, "new_bonds_angstrom": {"Si185–H270": 1.56}}]}}], "agreement_of_the_functionals": {"formation_energies_of_one_sign": "3 of 3"}, "run_times": ["r²SCAN relaxation in our DFT code, 28 runs (269 to 270 atoms): 61 to 1,174 s each on 16 vCPUs (AMD EPYC, AMD EPYC 9755, Intel Xeon).", "search of the defect's forms with the learned potential PET-MAD, 2 runs (270 atoms): 455 to 575 s each on 16 vCPUs (AMD EPYC).", "r²SCAN single point with a search for lower states in our DFT code, 5 runs (269 to 270 atoms): 144 to 561 s each on 16 vCPUs (AMD EPYC, Intel Xeon, Intel Xeon 6975P-C).", "r²SCAN rough single points on the proposed forms in our DFT code, 3 runs (270 atoms): 77 to 294 s each on 16 vCPUs (AMD EPYC 9755).", "relaxations with a learned potential, and not DFT, 6 runs (270 atoms): 8 to 19 s each on one shared H100.", "r²SCAN relaxation in our DFT code, 3 runs (270 atoms): 12 to 18 s each on one H100.", "r²SCAN single point with a search for lower states in our DFT code (270 atoms): 13 s on one H100.", "HSE06 relaxation in our DFT code, 3 runs (269 to 270 atoms): 357 to 459 s each on 16 vCPUs (AMD EPYC).", "HSE06 single point with a search for lower states in our DFT code (269 atoms): 43 s on one H200.", "HSE06 relaxation in our DFT code (270 atoms): 413 s on 32 vCPUs (AMD EPYC).", "HSE06 single point with a search for lower states in our DFT code, 5 runs (270 atoms): 715 to 1,768 s each on 32 vCPUs (AMD EPYC, Intel Xeon).", "HISS single point with a search for lower states in our DFT code, 3 runs (270 atoms): 1,055 to 1,609 s each on 32 vCPUs (AMD EPYC, Intel Xeon).", "HISS single point with a search for lower states in our DFT code (269 atoms): 66 s on one H200.", "TASK single point with a search for lower states in our DFT code, 4 runs (269 to 270 atoms): 142 to 338 s each on 16 vCPUs (AMD EPYC, Intel Xeon).", "HSE06 relaxation in our DFT code (538 atoms): 42 s on one H200.", "HSE06 relaxation in our DFT code, 3 runs (539 atoms): 42 to 102 s each on one H100."]}